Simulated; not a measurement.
{"formula": "In9Ga2Bi", "space_group": "P4/mmm", "property": "optical response and colour of a metal", "method": {"name": "r²SCAN", "program": "dft", "known_error": "In our tests on 21 metals, its reflectance near 633 nm missed the measured one by 4 percentage points in the median, but by 19 to 28 in copper, TiN and AuAl₂, and in an earlier test by 38 in VN."}, "notes": ["The spectrum is that of independent particles, without local fields or spin–orbit coupling. The free electrons' damping isn't calculated, but taken as 0.1 eV. The transitions between bands are smeared by 0.1 eV, and their lifetimes, which would smooth peaks and dips, are left out.", "A reflectance is a flat surface's at normal incidence, and the colour is that of its mirror reflection in daylight. They and ε are means over polarisations. The film is free-standing and has that mean ε, and the sunlight is AM1.5G. The sphere is far smaller than the wavelength, and a value for a range is a mean over photon energy.", "The lowest plasmon is taken as the first energy at which ε₁ rises through zero with an ε₂ under 2, or under 5 if that zero is sharp. The strongest peak of energy loss can lie far higher. Over 8 eV ε₁ often grazes zero, so the plasmon can be many eV wide, and another zero could have counted. Its energy hasn't been tested against measurement."], "caution": "The crystal's structure or ground state is in some doubt; see the notes after the results.", "structure": {"cell": {"a": 4.783, "c": 13.443}, "sites": [["In", "1a", 0, 0, 0], ["In", "2e", 0, 0.5, 0.5], ["In", "2g", 0, 0, 0.3374], ["In", "4i", 0, 0.5, 0.1794], ["Ga", "2h", 0.5, 0.5, 0.3448], ["Bi", "1c", 0.5, 0.5, 0]], "relaxed_in": "r²SCAN", "starting_structure": "a calculated one from the Alexandria database"}, "values": {"unscreened_plasma_energy_of_free_electrons_eV": 7.77, "least_unscreened_plasma_energy_over_polarisations_eV": 7.58, "polarisation_of_plasmon_and_onset": "none, as they are those of the mean ε", "lowest_plasmon_eV": 11.38, "interband_onset_eV": null, "reflectance_percent": {"450 nm": 87, "550 nm": 87, "633 nm": 86, "650 nm": 86}, "permittivity_at_633_nm": {"ε1": -39, "ε2": 22}, "interband_ε2": {"0.5 eV": 207, "0.75 eV": 96, "1 eV": 49, "1.25 eV": 35, "1.5 eV": 29, "2 eV": 20, "3 eV": 6.4, "5 eV": 1.3}, "plasmonic_quality_−ε1/ε2_at_633_nm": 1.8, "colour_CIELAB": {"L*": 95, "a*": 0, "b*": 0, "C*": 0}, "sunlight_absorbed_by_an_opaque_piece_percent": 12, "daylight_through_a_10_nm_film_percent": 13, "width_of_hyperbolic_range_eV": 0.0, "absorption_of_a_small_sphere_in_water_um2_per_um3": {"400 to 700 nm": 4.6, "700 to 1350 nm": 1.2}, "mean_interband_ε2_from_800_to_2500_nm": 69}, "ground_state": {"method": "r²SCAN", "program": "dft", "energy_above_hull_meV_per_atom": 87, "magnetic_order": "none"}, "notes_on_the_results": {"notes": ["The free electrons' plasma energy is 7.77 eV (7.9 across c and 7.6 along c). With the transitions between bands, the lowest plasmon lies at 11.38 eV, where the mean ε₁ rises through zero and ε₂, with the free electrons' part, is 0.12.", "The mean ε₂ of the transitions between bands is already over 1 at 0.3 eV, the lowest energy that is looked at, so no onset is given. A clear window, in which it stays under 1 just above the plasmon, is looked for only where the plasmon lies under 5 eV.", "The absorption of a small sphere of it in water has no strong, clear peak between 0.5 and 5 eV, but rises to 66 μm² per μm³ by 5 eV. The sphere's plasmon needs ε₁ near −3.5 and a small ε₂.", "The remaining notes are on the crystal's structure and ground state.", "The crystal's relaxation moved far from the starting structure."]}, "run_times": {"this_property": ["r²SCAN single point with independent-particle optics (12 atoms, 196 k-points, 98-point k-mesh for the optics, 167 bands, k·p interpolation between the k-points): 2.2 min on 4 vCPUs (AMD EPYC)."]}}